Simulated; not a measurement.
{"title": "H₂O breaking the Si–Si back bond of (*Si)₃Si(CH₃), on Si(111), with one CH₃ on each top Si atom", "sort": "cleavage of a back bond", "process": "chemical etching, by neutral molecules or atoms in a vacuum, with no ions, light or solvent", "equation": "(*Si)₃Si(CH₃) + H₂O(g) → (*Si)₂Si(CH₃)(OH) + *SiH", "notation": "A star marks an atom that is bound to the rest of the solid, a dot a dangling bond, and (g) one molecule or atom in the gas.", "surface": "Si(111), with one CH₃ on each top Si atom.", "molecules": ["H₂O, water"], "series": [{"series": "A molecule breaks one of a surface atom's bonds (the proton's relay: none; the surface: Si(111), with one CH₃ on each top Si atom; the site: 1; the bond: to *Si (a back bond); the atom's end groups: (CH₃); the atom's bonds to the solid: 3)", "what_changes": "the etchant", "here": "H₂O"}, {"series": "A molecule breaks one of a surface atom's bonds (the etchant: H₂O; the surface: Si(111), with one CH₃ on each top Si atom; the site: 1; the bond: to *Si (a back bond); the atom's end groups: (CH₃); the atom's bonds to the solid: 3)", "what_changes": "the proton's relay", "here": "none"}, {"series": "A molecule breaks one of a surface atom's bonds (the etchant: H₂O; the proton's relay: none; the atom's end groups: (CH₃); the atom's bonds to the solid: 3; the kind of bond: one to the solid)", "what_changes": "the surface and its site", "here": "Si(111), with one CH₃ on each top Si atom; site 1; (*Si)₃Si(CH₃); bond to *Si (a back bond)"}], "method": {"slab": "The slab was cut from the bulk crystal, with 3 bilayers and an H-capped back. The lowest bilayer and its H are held. For this record DFT relaxed all but the 27 held atoms of the slab's 99 (Si₅₄C₉H₃₆), in a periodic cell of 11.53 by 11.53 Å at 120° (1.15 nm²) that is 27.5 Å high. The cell's sides and the held atoms' places were set beforehand, with our DFT code, another plane-wave PAW code.", "dft": "Plane-wave PAW DFT in VASP 6.6.1, with a cutoff of 500 eV, a 2×2 mesh of k-points shifted from Γ by 0.5 and 0.5 of a step, Gaussian smearing of 0.01 eV and a dipole correction. Each gas is one molecule in a box, at the same cutoff. The PAW datasets are VASP's C_GW_new, H_GW, O_GW_new and Si, whose projectors are applied in real space on slabs. Structures were converged on r²SCAN+rVV10's own forces, to 0.03 eV/Å unless a doubt says otherwise, by our optimiser, in which a learned potential only chooses the next point. Each energy is then a single point from a fresh start, with its total moment held at a whole number. Where a closed shell on a slab had orbitals that polarise easily, or a narrow gap, a start with opposed moments was tried too, and a triplet if that won, if the gap was narrow or, in r²SCAN+rVV10, if one atom had filled and empty levels close together. A molecule with a small gap was tried at other total moments. Other methods began from r²SCAN+rVV10's moments, and on a slab kept an open shell's total. The lowest state is given, and that search can miss a lower one. The values in HSE06-D3(BJ), rev-vdW-DF2 and RPBE are such single points on r²SCAN+rVV10's structures, and not those methods' own minima or saddles. RPBE has no dispersion term, so can put a state that dispersion binds, as it does a large adsorbed molecule, far too high. Short launches in RPBE start each run, seed its spins, and print the charges of r²SCAN+rVV10's orbitals, which they then hold still. Their energies and forces, of which VASP can warn, aren't used. HSE06's exact exchange is on VASP's coarser grid (PRECFOCK = Fast), which by an estimate puts about 1% of such cases off by 0.02 to 0.05 eV, or over 10% of a small value.", "search": "Paths were searched with the potential PET-MAD (PET-MAD-S 1.6, learned from r²SCAN without spin), with D3(BJ) added. From 3 choices of reacting atoms it relaxed 102 poses with the bonds half made, tried to climb from 8 of them to saddles, and drove the bonds from 10 other starts, and found 18 paths, repeats included. 6 of the lowest paths were then tried in DFT. The record gives one that runs downhill from the gas if there is one, and otherwise the lowest, preferring those without side reactions. Each saddle has a negative curvature in DFT, and was followed down on both sides. A lower path, or another reaction altogether, may exist. Any barrier between the gas and the path's start wasn't searched for in DFT. Beside those counts, a second search from 26 new starts, with another learned potential, offered DFT one further path. The lowest product was also sought by a second search, from new starts.", "clusters": "A value “on a cluster” is the slab's in HSE06-D3(BJ), plus the named method's less HSE06-D3(BJ)'s on CH20OSi7, which is cut from each structure around the reacting atoms, with H on its 15 cut bonds. A gas is its own cluster. Those runs are PySCF's, all-electron and scalar-relativistic (X2C), with density fitting and no counterpoise correction. The functionals are in x2c-TZVPPall with added diffuse functions, and the VV10 and rVV10 terms are evaluated on densities that were converged without them. CCSD(T) is on restricted Hartree–Fock orbitals in x2c-TZVPPall, with a frozen core, and without the empty natural orbitals that MP2 and HSE06 hardly fill. MP2 adds those orbitals and the step to x2c-QZVPPall with diffuse functions, without extrapolating. Whatever the cluster leaves out, such as most of a molecule's binding by dispersion, stays the hybrid's. As a test of the cut, the change from r²SCAN+rVV10 to HSE06-D3(BJ) in the barrier differs by 0.01 eV between cluster and slab, or 0% of that value. In six steps of deposition, ωB97M-V's values on a cluster lay a mean 0.07 eV (6%) from its values on the whole slab in our DFT code, mostly binding more, and 0.19 eV (25%) for one adsorption.", "zero_point_terms": "They are harmonic, from the vibrations of 14 atoms at and around the reacting bonds, with all the others held. DFT's are from central differences of 0.03 Å, which soften the turning of an X–H, so that a free H₂'s or HF's reads up to about 200i cm⁻¹. "}, "known_errors": ["Where 17 saddles from the same search were set against experiments, mostly for small molecules on silicon and metals, r²SCAN+rVV10's energy from the gas was off by 0.38 eV on average (70% of their mean size), and too low in 16. Against seven measured activation energies of eliminations from silanes, halodisilanes and germanes in the gas, r²SCAN+rVV10 with zero-point terms was off by 0.18 eV on average (8%), and missed our mark on the changes between like reactions (0.28 eV off, or about 100% of their mean size). On those molecules ωB97M-V (7%) and CCSD(T) (5%) met our marks. The highest step of one atom's removal didn't predict the measured activation energies of eight whole etches of Si and SiO₂, and missed our mark. Three of those, all by halogens or their atoms, had a stage for which no path to a stable product was found, and the other five were off by 0.8 eV on average (about 80%). These checks, and any counts of repeated searches, are from calculations in our DFT code, another code. The quickest 26 of 28 steps that were searched afresh in both codes had the same sort of outcome, though in one a search found only a part of the path. Their r²SCAN+rVV10 barriers and other energies differed by a mean 0.018 eV (under 2%), and by at most 0.05 eV but for two reaction energies (0.13 and 0.28 eV), whose searches probably found different products. The other 2 weren't compared.", "In a random 44 steps with a whole barrier, a harder search from another seed moved that by a mean 0.04 eV (3%), and lowered no highest saddle by over 0.05 eV, but in two it found only a barrier 0.3 or 0.5 eV (5 or 48%) higher. Of eight with a partial or stray path, it lowered one by 1.05 eV (75% of those barriers' mean). Of 11 with no barrier, it gave a saddle in one. ", "Energies are electronic ones, extrapolated to no smearing, with no zero-point, thermal or entropy terms and no spin–orbit coupling. They hold for this slab and coverage, and the slab's size wasn't varied for this case."], "reacting_bonds": {"mechanism_searched": "The reacting Si atom gains OH, and the Si atom from which it parts gains H.", "site_and_mechanism": "directly", "bonds_to_form": ["Si46–O100", "Si43–H101"], "bonds_to_break": ["O100–H101", "Si46–Si43"]}, "outcome": "One saddle was found on the path.", "values": [{"quantity": "barrier", "definition": "The energy of the saddle less that of the path's start.", "eV": {"r²SCAN+rVV10": 2.69, "CCSD(T) on a cluster": 3.0, "HSE06-D3(BJ)": 2.85, "rev-vdW-DF2": 2.65, "RPBE": 3.31, "ωB97M-V on a cluster": 2.86}, "agreement": "The slab's 3 methods with dispersion span 0.20 eV, or 7% of r²SCAN+rVV10's value.", "zero_point_term_to_add_eV": {"r²SCAN+rVV10": -0.04}}, {"quantity": "saddle's energy from the gas", "definition": "The energy of the saddle less that of the reactants apart. It's negative where the saddle lies below the gas's level.", "eV": {"r²SCAN+rVV10": 2.56, "CCSD(T) on a cluster": 2.91, "HSE06-D3(BJ)": 2.74, "rev-vdW-DF2": 2.54, "RPBE": 3.34, "ωB97M-V on a cluster": 2.76}, "agreement": "The slab's 3 methods with dispersion agree on the sign, and span 0.20 eV, or 8% of r²SCAN+rVV10's value. RPBE, without dispersion, has the same sign as r²SCAN+rVV10.", "zero_point_term_to_add_eV": {"r²SCAN+rVV10": -0.02}}, {"quantity": "reverse barrier", "definition": "The energy of the saddle less that of the path's end.", "eV": {"r²SCAN+rVV10": 1.83, "CCSD(T) on a cluster": 2.08, "HSE06-D3(BJ)": 1.83, "rev-vdW-DF2": 1.74, "RPBE": 1.76, "ωB97M-V on a cluster": 2.06}, "agreement": "The slab's 3 methods with dispersion span 0.09 eV, or 5% of r²SCAN+rVV10's value.", "zero_point_term_to_add_eV": {"r²SCAN+rVV10": -0.06}}, {"quantity": "largest rise", "definition": "Each method's own largest rise from one state to a later one, between the reactants and the products, among the states that it calculated. In r²SCAN+rVV10 it's from the path's start to the saddle.", "eV": {"r²SCAN+rVV10": 2.69, "CCSD(T) on a cluster": 3.0, "HSE06-D3(BJ)": 2.85, "rev-vdW-DF2": 2.65, "RPBE": 3.34, "ωB97M-V on a cluster": 2.86}, "agreement": "The slab's 3 methods with dispersion span 0.20 eV, or 7% of r²SCAN+rVV10's value.", "zero_point_term_to_add_eV": {"r²SCAN+rVV10": -0.04}}, {"quantity": "adsorption energy", "definition": "The energy of the path's start less that of the reactants apart. It's negative where the gas binds, before it reacts. Only places near the reacting sites were searched.", "eV": {"r²SCAN+rVV10": -0.13, "CCSD(T) on a cluster": -0.09, "HSE06-D3(BJ)": -0.11, "rev-vdW-DF2": -0.11, "RPBE": 0.03, "ωB97M-V on a cluster": -0.1}, "agreement": "The slab's 3 methods with dispersion agree on the sign, and span 0.02 eV, or 15% of r²SCAN+rVV10's value.", "zero_point_term_to_add_eV": {"r²SCAN+rVV10": 0.02}}, {"quantity": "reaction energy", "definition": "The energy of the path's end less that of the reactants apart. It's negative where the step releases energy. The product is the minimum in which this path ends, and may not be the lowest.", "eV": {"r²SCAN+rVV10": 0.72, "CCSD(T) on a cluster": 0.83, "HSE06-D3(BJ)": 0.91, "rev-vdW-DF2": 0.8, "RPBE": 1.58, "ωB97M-V on a cluster": 0.7}, "agreement": "The slab's 3 methods with dispersion agree on the sign, and span 0.19 eV, or 26% of r²SCAN+rVV10's value. RPBE, without dispersion, has the same sign as r²SCAN+rVV10.", "zero_point_term_to_add_eV": {"r²SCAN+rVV10": 0.04}}], "rate_constants": {"about": "log₁₀ of rates in s⁻¹ over one saddle at one site, by harmonic transition-state theory. Each takes its method's energies, and r²SCAN+rVV10's quantum vibrations of the atoms that the zero-point terms cover, with those under 50 cm⁻¹ raised to that. The spread is that of the methods with dispersion. It isn't the whole error, since tunnelling, other paths, anharmonic motion and the other atoms' entropy are left out. None is given where a barrier is too low for the theory, or from a molecule that the method binds by under 3kT. They haven't been checked against measurements, and aren't rates of growth or etching.", "tables": [{"of": "From the gas over the saddle. It's for a free site and an ideal gas at 1 Torr, and holds while adsorbed molecules mostly desorb again. None is given where they would mostly fill the site.", "rates": [{"celsius": 25, "log10_per_second": {"r²SCAN+rVV10": -40.7, "CCSD(T) on a cluster": -46.6, "HSE06-D3(BJ)": -43.8, "rev-vdW-DF2": -40.4, "RPBE": -53.9, "ωB97M-V on a cluster": -44.2}, "spread_in_decades": 6.2}, {"celsius": 250, "log10_per_second": {"r²SCAN+rVV10": -22.4, "CCSD(T) on a cluster": -25.8, "HSE06-D3(BJ)": -24.2, "rev-vdW-DF2": -22.3, "RPBE": -30.0, "ωB97M-V on a cluster": -24.5}, "spread_in_decades": 3.5}, {"celsius": 600, "log10_per_second": {"r²SCAN+rVV10": -12.6, "CCSD(T) on a cluster": -14.6, "HSE06-D3(BJ)": -13.7, "rev-vdW-DF2": -12.5, "RPBE": -17.1, "ωB97M-V on a cluster": -13.8}, "spread_in_decades": 2.1}]}, {"of": "From the path's start over the saddle. The molecule can desorb instead, so this doesn't rank gases by how readily they react.", "rates": [{"celsius": 25, "log10_per_second": {"r²SCAN+rVV10": -34.4, "CCSD(T) on a cluster": null, "HSE06-D3(BJ)": -37.2, "rev-vdW-DF2": -33.8, "RPBE": null, "ωB97M-V on a cluster": null}}]}, {"of": "Backwards from the path's end over the saddle.", "rates": [{"celsius": 25, "log10_per_second": {"r²SCAN+rVV10": -17.3, "CCSD(T) on a cluster": -21.4, "HSE06-D3(BJ)": -17.3, "rev-vdW-DF2": -15.8, "RPBE": -16.0, "ωB97M-V on a cluster": -21.2}, "spread_in_decades": 5.6}, {"celsius": 250, "log10_per_second": {"r²SCAN+rVV10": -4.2, "CCSD(T) on a cluster": -6.6, "HSE06-D3(BJ)": -4.2, "rev-vdW-DF2": -3.4, "RPBE": -3.5, "ωB97M-V on a cluster": -6.5}, "spread_in_decades": 3.2}, {"celsius": 600, "log10_per_second": {"r²SCAN+rVV10": 2.7, "CCSD(T) on a cluster": 1.3, "HSE06-D3(BJ)": 2.7, "rev-vdW-DF2": 3.2, "RPBE": 3.2, "ωB97M-V on a cluster": 1.4}, "spread_in_decades": 1.9}]}]}, "notes": ["A separate search over sites and conformers found no product of this equation alone that lies more than 0.05 eV below this path's."], "states": {"about": "All of these are r²SCAN+rVV10's, unless a key names another method. An atom's number is its place in the cell, and a bonded neighbour is any atom within about 1.3 times the sum of the covalent radii, which at a saddle can be a mere contact. Energies count from the surface before the step, with any arriving gas far away. An imaginary wavenumber is from DFT's curvature along a direction that the optimiser's model gave, so its size is roughly a lower limit. Stiff vibrations are the harmonic ones above 1300 cm⁻¹, of the atoms around the reacting bonds alone. A slab's gap and edges are those of the whole thin slab at its k-points, surface states and underside included, so they aren't the material's own. Those points omit Γ, so they can overstate even the slab's gap, and serve only to compare states. Where a molecule has no bound empty level, its LUMO is a state of its box. The dipole is the whole cell's, and is positive where its positive end is on top. Bader's charges are left out where their basins were doubtful, and on a slab with covalent bonds between like atoms, where their signs can mislead. Hirshfeld's are on another scale, and are usually several times smaller. ", "in_order": [{"state": "the surface before the step", "is": "a minimum", "lengths_Å": {"Si46–Si43": 2.36}, "stiff_vibrations_per_cm": [1446, 1448, 3024, 3109, 3111], "bonded_neighbours_Å": {"Si43": "Si28 2.35, Si47 2.36, Si52 2.36, Si46 2.36", "Si46": "C64 1.91, Si37 2.36, Si45 2.36, Si43 2.36"}, "hirshfeld_charges_e": {"Si43": -0.01, "Si46": 0.1}, "gap_eV": {"r²SCAN+rVV10": 1.38, "HSE06-D3(BJ)": 1.81}, "band_edges_from_the_vacuum_eV": {"r²SCAN+rVV10": {"highest_filled": -4.1, "lowest_empty": -2.71}, "HSE06-D3(BJ)": {"highest_filled": -4.37, "lowest_empty": -2.56}}, "dipole_e_Å": 0.59}, {"state": "the arriving gas", "is": "a molecule of H₂O", "lengths_Å": {"O100–H101": 0.96}, "stiff_vibrations_per_cm": [1629, 3778, 3882], "bonded_neighbours_Å": {"O100": "H101 0.96, H102 0.96", "H101": "O100 0.96"}, "hirshfeld_charges_e": {"O100": -0.31, "H101": 0.15}, "homo_lumo_gap_eV": {"r²SCAN+rVV10": 7.19, "HSE06-D3(BJ)": 7.95}}, {"state": "the path's start", "is": "a minimum", "energy_eV": -0.13, "lengths_Å": {"Si46–O100": 5.27, "Si43–H101": 5.21, "O100–H101": 0.96, "Si46–Si43": 2.36}, "stiff_vibrations_per_cm": [1443, 1447, 1622, 3028, 3110, 3117, 3750, 3861], "bonded_neighbours_Å": {"Si43": "Si28 2.35, Si52 2.35, Si47 2.36, Si46 2.36", "Si46": "C64 1.90, Si45 2.36, Si37 2.36, Si43 2.36", "O100": "H102 0.96, H101 0.96", "H101": "O100 0.96"}, "hirshfeld_charges_e": {"Si43": -0.01, "Si46": 0.1, "O100": -0.29, "H101": 0.14}, "gap_eV": {"r²SCAN+rVV10": 1.38, "HSE06-D3(BJ)": 1.81}, "dipole_e_Å": 0.68}, {"state": "the saddle", "is": "a saddle", "energy_eV": 2.56, "lengths_Å": {"Si46–O100": 1.85, "Si43–H101": 1.81, "O100–H101": 1.1, "Si46–Si43": 3.16}, "angles_deg": {"H101–O100–Si46": 90, "Si43–Si46–O100": 64, "O100–H101–Si43": 161, "Si46–Si43–H101": 41}, "imaginary_wavenumber_per_cm": 444, "stiff_vibrations_per_cm": [1450, 1465, 1778, 3020, 3086, 3207, 3624], "bonded_neighbours_Å": {"Si43": "H101 1.81, Si28 2.30, Si52 2.34, Si47 2.34", "Si46": "O100 1.85, C64 1.90, Si37 2.35, Si45 2.35", "O100": "H102 0.97, H101 1.10, Si46 1.85", "H101": "O100 1.10, Si43 1.81"}, "hirshfeld_charges_e": {"Si43": -0.08, "Si46": 0.21, "O100": -0.14, "H101": 0.05}, "gap_eV": {"r²SCAN+rVV10": 1.28, "HSE06-D3(BJ)": 1.68}, "dipole_e_Å": 0.7}, {"state": "the path's end", "is": "a minimum", "energy_eV": 0.72, "lengths_Å": {"Si46–O100": 1.69, "Si43–H101": 1.5, "O100–H101": 2.25, "Si46–Si43": 3.25}, "stiff_vibrations_per_cm": [1449, 1461, 2034, 3005, 3071, 3205, 3794], "bonded_neighbours_Å": {"Si43": "H101 1.50, Si28 2.31, Si52 2.33, Si47 2.34", "Si46": "O100 1.69, C64 1.90, Si45 2.38, Si37 2.38", "O100": "H102 0.96, Si46 1.69", "H101": "Si43 1.50"}, "hirshfeld_charges_e": {"Si43": 0.06, "Si46": 0.24, "O100": -0.24, "H101": -0.09}, "gap_eV": {"r²SCAN+rVV10": 1.37, "HSE06-D3(BJ)": 1.8}, "dipole_e_Å": 0.67}]}, "structures": {"about": "Positions in Å of the reacting groups and the atoms that hold them, with the vacuum along +z. The minima and saddles are r²SCAN+rVV10's. The slab is periodic in its plane, so two bonded atoms may be printed a cell apart.", "the path's start": "Si28 1.92 5.55 11.41; Si37 5.76 5.54 13.76; Si43 1.92 5.54 13.76; Si45 3.84 2.22 13.76; Si46 3.84 4.43 14.56; Si47 1.92 7.76 14.56; Si52 -0.01 4.43 14.53; C64 3.86 4.43 16.46; O100 1.56 5.15 19.26; H101 0.83 4.72 18.79; H102 1.68 4.62 20.05", "the saddle": "Si28 1.93 5.54 11.36; Si37 5.81 5.55 13.86; Si43 1.93 5.56 13.66; Si45 3.88 2.19 13.85; Si46 4.37 4.14 15.07; Si47 1.89 7.75 14.47; Si52 0.01 4.48 14.46; C64 5.24 3.64 16.69; O100 3.11 4.89 16.19; H101 2.46 5.10 15.33; H102 2.70 4.28 16.83", "the path's end": "Si28 1.85 5.60 11.29; Si37 5.84 5.49 13.89; Si43 1.85 5.59 13.60; Si45 3.94 2.17 13.88; Si46 4.32 4.15 15.14; Si47 1.98 7.74 14.50; Si52 0.06 4.40 14.51; C64 5.14 3.70 16.79; O100 2.99 4.89 15.87; H101 3.15 4.85 13.62; H102 2.99 4.78 16.82"}, "run_times": ["search for the step's paths with the learned potential PET-MAD and D3(BJ) (102 atoms): 1,631 s on 16 vCPUs (AMD EPYC).", "starts for a second search with the learned potential PET-MAD and D3(BJ) (102 atoms): 235 s on 8 vCPUs (Intel Xeon).", "searches for saddles and their ends with a learned potential, and not DFT (102 atoms): 34 s on one shared H100.", "single points on a second search's paths with the learned potential PET-MAD and D3(BJ) (102 atoms): 33 s on 4 vCPUs (AMD EPYC).", "search for the lowest product with the learned potential PET-MAD and D3(BJ) (102 atoms): 352 s on 16 vCPUs (AMD EPYC).", "first guesses at the step's saddles with the learned potential PET-MAD and D3(BJ) (102 atoms): 360 s on 16 vCPUs (AMD EPYC).", "relaxations with a learned potential, and not DFT (102 atoms): 46 s on one shared H100.", "checks of the proposed structures with the learned potential PET-MAD and D3(BJ) (102 atoms): 15 s on 8 vCPUs (AMD EPYC).", "single points of a molecule or a capped cluster in HSE06-D3(BJ), ωB97M-V, r²SCAN+rVV10, in a triple-zeta basis, in PySCF, 5 runs (3 to 29 atoms): 12 to 356 s each on 8 vCPUs (AMD EPYC).", "CCSD(T) of a molecule or a capped cluster in a triple-zeta basis, with MP2 in a quadruple-zeta one, in PySCF, 4 runs (26 to 29 atoms): 895 to 1,957 s each on 16 vCPUs (AMD EPYC).", "CCSD(T) of a molecule or a capped cluster in a triple-zeta basis, with MP2 in a quadruple-zeta one, in PySCF (3 atoms): 6 s on 8 vCPUs (AMD EPYC)."]}